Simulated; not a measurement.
{"material": "amorphous HfAl₂O₅", "defect": "Ga in place of Al", "method": "These results are calculated by density functional theory, in the hybrid HSE06 unless a key names another functional. The film is modelled by 6 periodic cells, with no surface, which were chosen from 8 for a low energy and a wide gap. First the learned potential PET-MAD-S 1.6 quenched them from the melt at about 70 K/ps, with springs to keep hot anions from pairing. r²SCAN then aged each by keeping whichever of over 100 local disturbances lowered it, and r²SCAN+rVV10 relaxed it to zero stress. Plain r²SCAN then relaxed its atoms once more. Each site is a random Al atom of a cell. The film only relaxes about the defect, and isn't melted or annealed with it, so an impurity that was there during growth may be bonded otherwise. Our plane-wave PAW DFT code relaxed each charge at fixed volume and spin, first in r²SCAN (500 eV) from distorted starts and from the neighbouring charges' structures, and then in HSE06 (450 eV) from the best of those, at the k-point (¼, ¼, ¼), with Γ too for the band edges. Spin–orbit coupling and zero-point motion are left out. Charged cells have Kumagai and Oba's correction, and vertical levels that of Gake et al., both in our own code, with the film's dielectric constants from perturbation theory in r²SCAN, at Γ in one to three of its cells.", "known_error": "In our tests, mostly on vacancies, H and main-group guests in oxides and nitrides, a site's thermodynamic level in HSE06 moved by 0.05 eV in VASP at the same structures (root mean square), by 0.2 in a cell four times as large, and by 0.2 with 60% more starts, which moved a mean of six sites by 0.1. Most hardly moved, and a few by 1 eV or more. Those starts moved HSE06's vertical levels by 0.4 eV, and formation energies in both HSE06 and r²SCAN by 0.2, apart from two sites in Si₃N₄. Where we compared them, HSE06's gaps of such cells lay from about 1.5 eV under measured ones (SiO₂ and AlN) to about 1 over (Nb₂O₅), so whether a level near an edge is in a real film's gap isn't settled.", "check_against_measurements": "In HSE06, eleven vertical levels in amorphous oxides were 0.9 eV from measured absorption, photoemission and detrapping energies (root mean square), which misses our bar of 0.6, though an absorption also has the attraction that these leave out. The error in a change was 1.2 eV, against 2.1 for predicting none. HSE06's thermodynamic levels in two silicate glasses failed against redox potentials in melts: under 80% of pairs were in order, and changes were worse than predicting none. A melt compensates each charge and these cells don't, and the errors follow the defect's charge, by about 1 eV for each unit.", "definitions": "A level is the Fermi level at which two relaxed charges are equal in energy, whatever barrier lies between them. A vertical level keeps the atoms of its first charge, and has no attraction between electron and hole. Each method's edges are its own highest filled and lowest empty levels of the same cell with nothing added. They can be tail states, and they and the film's own traps can lie on the miscoordinated atoms that a fast quench leaves. U is the level at which a charge gains an electron less that at which it loses one. It is given only at sites where every carrier is on or beside the defect, and the spin on the Ga changes in both steps with no bond between anions made or broken, so its mean needn't be the difference of the mean levels. A carrier counts as spread if under about half of it lies in a sphere of 15 atoms' volume. So small a cell can't hold a shallow, hydrogen-like state. A state with no unpaired electron is spin-restricted. Each method has its own state of each charge, which is the lowest that it found, except that one with a spread carrier has to be 0.7 eV lower to count, and one with a carrier trapped elsewhere 0.5 eV. Charges that weren't tried can be lower, as the film itself can trap further carriers. A bond is any contact within 0.45 Å of the covalent radii's sum that no third atom bridges at over 80°. Formation energies have the Fermi level at the method's own valence edge, and exchange atoms with α-Ga and fcc Al. They leave out what the glass itself gained, where undoing the defect shows a gain. If the Ga held all the change, its formal valence would be the charge plus 3. An atom's spin or share is that in its Voronoi cell.", "charges_tried": ["+1", "0", "−1", "−2"], "site": "3 of 6", "place_angstrom": [9.65, 8.5, 0.91], "bonds_of_the_Al_that_was_there_in_r2scan": "O at 1.75, O at 1.76, O at 1.78, O at 1.84 Å", "the_host_cells_atoms_by_number_of_bonds_in_r2scan": {"Al": {"4": 9, "5": 15, "6": 4}, "Hf": {"6": 4, "7": 8, "8": 2}, "O": {"2": 1, "3": 47, "4": 22}}, "structure_before_relaxing_made_from_the_r2scan_host": {"lattice_angstrom": [[10.481, 0.263, -0.038], [0.264, 10.59, -0.136], [-0.039, -0.135, 10.837]], "positions_angstrom": {"Al1": [2.54, 3.18, 4.39], "Al2": [7.61, 3.88, 3.61], "Al3": [4.09, 4.8, 6.17], "Al4": [2.14, 8.14, 10.09], "Al5": [4.67, 5.15, 3.28], "Al6": [9.76, 1.92, 10.57], "Al7": [1.59, 0.49, 8.94], "Al8": [3.72, 10.26, 3.5], "Al9": [9.7, 6.68, 6.04], "Al10": [6.31, 9.16, 2.06], "Al11": [3.95, 3.42, 10.56], "Al12": [9.69, 4.06, 1.84], "Al13": [10.24, 7.91, 8.89], "Al14": [7.59, 6.3, 1.47], "Al15": [4.96, 1.39, 8.42], "Al16": [0.6, 8.87, 3.81], "Al17": [2.54, 2.82, 7.79], "Al18": [7.03, 5.8, 5.54], "Al19": [2.71, 5.88, 8.88], "Al20": [3.35, 7.82, 2.44], "Al21": [8.26, 8.24, 3.76], "Al22": [1.1, 8.61, 6.72], "Al23": [0.82, 0.79, 4.53], "Al24": [1.73, 5.48, 1.15], "Al25": [1.81, 6.0, 4.28], "Al26": [3.59, 10.35, 6.35], "Al27": [10.05, 3.88, 5.13], "Hf28": [7.59, 8.49, 7.12], "Hf29": [4.67, 6.72, 10.85], "Hf30": [1.92, 1.95, 1.38], "Hf31": [9.55, 1.03, 7.12], "Hf32": [7.17, 3.52, 10.49], "Hf33": [4.58, 7.74, 7.24], "Hf34": [7.5, 0.05, 9.79], "Hf35": [8.48, 0.85, 2.29], "Hf36": [7.74, 6.49, 9.3], "Hf37": [5.11, 1.92, 2.23], "Hf38": [4.42, 10.18, 0.06], "Hf39": [10.28, 4.29, 8.42], "Hf40": [7.05, 3.12, 7.06], "Hf41": [6.4, 0.3, 5.38], "O42": [5.92, 7.19, 5.9], "O43": [7.96, 4.56, 1.71], "O44": [9.86, 8.2, 7.03], "O45": [2.31, 8.97, 3.36], "O46": [3.54, 5.99, 7.27], "O47": [9.78, 6.16, 9.02], "O48": [5.51, 3.45, 0.78], "O49": [1.46, 7.47, 8.39], "O50": [1.8, 4.37, 8.51], "O51": [10.19, 2.38, 1.48], "O52": [0.83, 7.2, 5.14], "O53": [5.82, 8.59, 0.39], "O54": [3.98, 3.45, 3.28], "O55": [5.61, 10.54, 9.31], "O56": [8.08, 6.46, 7.06], "O57": [5.83, 0.27, 1.38], "O58": [9.23, 0.88, 9.25], "O59": [10.29, 5.06, 6.48], "O60": [0.83, 10.07, 7.77], "O61": [8.57, 6.69, 4.64], "O62": [2.51, 3.87, 0.84], "O63": [0.13, 5.12, 1.5], "O64": [9.0, 2.91, 7.6], "O65": [8.76, 10.03, 0.68], "O66": [7.3, 4.57, 8.74], "O67": [1.02, 1.2, 10.51], "O68": [7.99, 1.82, 0.42], "O69": [9.35, 3.62, 10.21], "O70": [10.23, 0.31, 3.19], "O71": [5.78, 4.56, 6.37], "O72": [2.15, 6.3, 10.61], "O73": [7.14, 7.6, 2.54], "O74": [0.38, 8.28, 10.57], "O75": [5.58, 1.7, 6.75], "O76": [7.02, 2.29, 3.01], "O77": [7.91, 10.47, 7.52], "O78": [7.94, 1.5, 5.73], "O79": [4.77, 8.89, 3.0], "O80": [2.9, 8.75, 6.54], "O81": [3.98, 2.82, 8.86], "O82": [4.47, 6.33, 1.99], "O83": [0.94, 2.09, 8.15], "O84": [2.09, 6.49, 2.61], "O85": [7.81, 9.14, 5.25], "O86": [3.59, 5.64, 4.64], "O87": [0.47, 9.8, 5.34], "O88": [3.74, 1.65, 11.16], "O89": [6.23, 7.64, 8.49], "O90": [0.09, 1.95, 5.62], "O91": [8.02, 4.15, 5.43], "O92": [2.73, 9.84, 9.73], "O93": [4.16, 5.06, 9.86], "O94": [9.83, 8.37, 2.75], "O95": [8.5, 8.55, 9.11], "O96": [3.12, 0.86, 7.83], "O97": [5.28, 9.72, 6.41], "O98": [4.96, 0.77, 4.01], "O99": [6.61, 2.11, 9.07], "O100": [3.21, 0.46, 2.07], "O101": [6.57, 5.88, 0.04], "O102": [3.09, 3.32, 6.12], "O103": [1.64, 2.03, 3.42], "O104": [3.3, 8.44, 0.77], "O105": [1.22, 4.37, 4.44], "O106": [2.6, 0.41, 5.05], "O107": [7.59, 10.04, 3.11], "O108": [8.67, 7.14, 0.4], "O109": [3.78, 7.56, 9.22], "O110": [6.33, 5.11, 3.8], "O111": [9.38, 3.67, 3.52], "Ga112": [9.65, 8.5, 0.91]}}, "gap_in_hse06_ev": 5.73, "gap_in_r2scan_ev": 4.53, "levels": [{"charges": "+1/0", "above_valence_edge_in_hse06_ev": 0.8, "below_conduction_edge_in_hse06_ev": 4.93, "above_valence_edge_in_r2scan_ev": 0.11, "notes_on_hse06": ["Here a carrier lies mainly on the film's atoms beyond the defect's first neighbours at charge +1, in a trap that the film has anyway or that the defect made."]}, {"charges": "0/−1", "above_valence_edge_in_hse06_ev": 5.4, "below_conduction_edge_in_hse06_ev": 0.33, "above_valence_edge_in_r2scan_ev": 4.46}, {"charges": "−1/−2", "above_valence_edge_in_hse06_ev": 4.82, "below_conduction_edge_in_hse06_ev": 0.91, "above_valence_edge_in_r2scan_ev": 3.98}, {"charges": "0/−2", "above_valence_edge_in_hse06_ev": 5.11, "below_conduction_edge_in_hse06_ev": 0.62, "above_valence_edge_in_r2scan_ev": 4.22}], "vertical_levels": [{"from_charge": "−1", "to_charge": "0", "above_valence_edge_in_hse06_ev": 3.37, "below_conduction_edge_in_hse06_ev": 2.36}, {"from_charge": "−2", "to_charge": "−1", "above_valence_edge_in_hse06_ev": 2.7, "below_conduction_edge_in_hse06_ev": 3.03}], "u_by_charge_in_hse06_ev": {"−1": -0.58}, "states_in_hse06": [{"charge": "+1", "unpaired_electrons": 1, "carriers": "some trapped elsewhere in the film", "lowest_of_the_charges_tried_at_fermi_levels": "below 0.80 eV", "formation_energy_in_r2scan_ev": 2.81, "correction_included_in_hse06_ev": 0.22, "bonds_of_the_added_Ga": "O at 1.81, O at 1.83, O at 1.86, O at 1.90 Å", "atoms_with_most_spin": [{"atom": "O93", "spin": 0.59, "from_the_added_atom_angstrom": 5.9, "bonds": "Al at 1.85, Al at 1.98, Hf at 2.10 Å"}, {"atom": "O72", "spin": 0.36, "from_the_added_atom_angstrom": 3.8, "bonds": "Al at 1.78, Al at 1.90, Al at 2.08, Hf at 2.53 Å"}], "other_minima": [{"uncorrected_energy_over_this_in_hse06_ev": 0.5, "unpaired_electrons": 1, "carriers": "on or beside the defect"}], "unpaired_electrons_tried_in_either_method": [1], "starts": {"HSE06": 3, "r²SCAN": 8}, "largest_force_ev_per_angstrom": 0.013, "relaxed_positions_of_atoms_that_moved_over_0.15_angstrom": {"Al19": [2.61, 5.94, 8.76], "O72": [2.25, 6.18, 10.61], "O93": [3.92, 5.06, 9.95]}}, {"charge": "0", "unpaired_electrons": 0, "lowest_of_the_charges_tried_at_fermi_levels": "above 0.80 eV and below 5.11 eV", "formation_energy_in_r2scan_ev": 2.92, "bonds_of_the_added_Ga": "O at 1.81, O at 1.82, O at 1.86, O at 1.90 Å", "unpaired_electrons_tried_in_either_method": [0], "starts": {"HSE06": 1, "r²SCAN": 8}, "largest_force_ev_per_angstrom": 0.028}, {"charge": "−1", "unpaired_electrons": 1, "carriers": "on or beside the defect", "formation_energy_in_r2scan_ev": 7.37, "correction_included_in_hse06_ev": 0.08, "bonds_of_the_added_Ga": "O at 1.90, O at 1.90, O at 1.98, O at 2.16 Å", "atoms_with_most_spin": [{"atom": "Ga112", "spin": 0.47}, {"atom": "O94", "spin": 0.13, "from_the_added_atom_angstrom": 2.2, "bonds": "Al at 1.71, Al at 1.74, Ga at 2.16 Å"}, {"atom": "O74", "spin": 0.11, "from_the_added_atom_angstrom": 1.9, "bonds": "Al at 1.77, Al at 1.79, Ga at 1.90 Å"}], "unpaired_electrons_tried_in_either_method": [1], "starts": {"HSE06": 1, "r²SCAN": 13}, "largest_force_ev_per_angstrom": 0.019, "relaxed_positions_of_atoms_that_moved_over_0.15_angstrom": {"Al16": [0.56, 9.03, 3.65], "O52": [0.89, 7.05, 5.35], "O74": [0.41, 8.51, 10.22], "O94": [9.76, 8.31, 3.06], "Ga112": [9.95, 8.48, 0.92]}}, {"charge": "−2", "unpaired_electrons": 0, "carriers": "on or beside the defect", "lowest_of_the_charges_tried_at_fermi_levels": "above 5.11 eV", "formation_energy_in_r2scan_ev": 11.35, "correction_included_in_hse06_ev": 0.44, "bonds_of_the_added_Ga": "O at 1.89, O at 2.02, O at 2.07, Al at 2.63 Å", "other_minima": [{"uncorrected_energy_over_this_in_hse06_ev": 0.44, "unpaired_electrons": 2, "carriers": "some trapped elsewhere in the film"}], "unpaired_electrons_tried_in_either_method": [0, 2], "starts": {"HSE06": 2, "r²SCAN": 21}, "largest_force_ev_per_angstrom": 0.022, "relaxed_positions_of_atoms_that_moved_over_0.15_angstrom": {"Al13": [10.26, 7.94, 8.73], "Al14": [7.75, 6.38, 1.42], "Al16": [0.51, 9.04, 3.35], "Al21": [8.22, 8.06, 3.93], "Al22": [1.11, 8.54, 6.51], "O52": [1.01, 6.91, 5.55], "O61": [8.4, 6.48, 4.76], "O70": [10.16, 0.44, 3.14], "O74": [0.42, 8.56, 10.16], "O85": [7.6, 9.05, 5.25], "O87": [0.57, 9.77, 5.19], "O94": [9.87, 8.1, 3.68], "O108": [8.79, 7.2, 0.32], "Ga112": [10.09, 8.62, 0.94]}}]}